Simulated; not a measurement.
{"material": "monolayer α-In₂Se₃ (tetrahedral In down) on HfN(100)", "family": "contacts to monolayer semiconductors", "design": {"channel": "tetra-down-In2Se3", "contact": "HfN", "face": null}, "method": "r²SCAN+rVV10 with PAW at 420 eV and 0.1 eV of Gaussian smearing relaxes one sheet on a slab at least 6.5 Å thick, from a structure that the learned potential PET-MAD has chosen and relaxed. A metal's values are the mean of two thicknesses. The free sheet's band edges are HSE06's, with spin–orbit shifts from r²SCAN in VASP.", "check_against_measurements": {"summary": "Against published spectra of 18 monolayers on clean conductors (such as those of Bruix et al.), hole barriers were 0.20 eV off (root mean square, and 0.64 at worst), and the change from one channel to another 0.13 eV off, while three monolayer transistors' electron barriers (Xing et al. and Liu et al.) were 0.16 to 0.63 eV under the calculated ones. The change from one contact to another is much less sure: in those spectra it was 0.23 eV off, no better than predicting no change (0.20), and in devices, mostly of thicker flakes that were calculated as one sheet, it was 0.34 eV off against 0.42, a gain that rests on one laboratory's series, with only 5 of 14 large calculated changes measured at half their size or more. One more measured contact gave no result, as its relaxation didn't settle. A later comparison, with one spectrum each of MoSSe, WSSe, PtTe₂, phosphorene, arsenene and PbI₂ (such as that of Sakano et al.), was worse: their hole barriers were 0.38 eV off (0.73 for phosphorene), and a change of channel 0.41 eV, against 0.73 for predicting none. Beyond those, only the dichalcogenides of Mo and W, PtSe₂, InSe and GaSe were compared. The other properties, the metallic compounds and most of the other contacts weren't.", "properties": {"electron barrier": {"bar": "missed, with an error of 0.23 eV in a change of contact in spectra, against 0.20 for predicting no change, though it met the bar in devices and, over all the spectra, for a change of channel", "least_change_taken_as_resolved": "0.45 eV"}, "hole barrier": {"bar": "missed, with an error of 0.23 eV in a change of contact in spectra, against 0.20 for predicting no change, though it met the bar in devices and, over all the spectra, for a change of channel", "least_change_taken_as_resolved": "0.45 eV"}}, "failed": {"a barrier's change between two contacts, against spectra": "an error in a change of 0.23 eV, against a bar of 0.40 and 0.20 for predicting no change, though it beat that against devices"}}, "no_result": "The atoms were still rearranging after 9 steps of relaxation.", "run_times": ["starting structure from the learned potential PET-MAD, 2 runs (183 to 215 atoms): 131 to 154 s each on 16 vCPUs (Intel Xeon).", "r²SCAN+rVV10 relaxation in our DFT code, 5 runs (183 to 215 atoms): 5,403 to 6,791 s each on 60 vCPUs (AMD EPYC, Intel Xeon).", "r²SCAN+rVV10 single point in our DFT code (183 atoms): 574 s on 60 vCPUs (Intel Xeon).", "r²SCAN+rVV10 single points on the whole and its two parts in our DFT code (183 atoms): 1,120 s on 60 vCPUs (Intel Xeon)."]}